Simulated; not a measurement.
{"formula": "Sr2CuGa3Sn4", "space_group": "P-4m2", "property": "optical response and colour of a metal", "method": {"name": "r²SCAN", "program": "dft", "known_error": "In our tests on 21 metals, its reflectance near 633 nm missed the measured one by 4 percentage points in the median, but by 19 to 28 in copper, TiN and AuAl₂, and in an earlier test by 38 in VN."}, "notes": ["The spectrum is that of independent particles, without local fields or spin–orbit coupling. The free electrons' damping isn't calculated, but taken as 0.1 eV. The transitions between bands are smeared by 0.1 eV, and their lifetimes, which would smooth peaks and dips, are left out.", "A reflectance is a flat surface's at normal incidence, and the colour is that of its mirror reflection in daylight. They and ε are means over polarisations. The film is free-standing and has that mean ε, and the sunlight is AM1.5G. The sphere is far smaller than the wavelength, and a value for a range is a mean over photon energy. The dip is the lowest clear local minimum from 390 to 750 nm, and its place is only rough.", "The lowest plasmon is taken as the first energy at which ε₁ rises through zero with an ε₂ under 2, or under 5 if that zero is sharp. The strongest peak of energy loss can lie far higher. Over 8 eV ε₁ often grazes zero, so the plasmon can be many eV wide, and another zero could have counted. Its energy hasn't been tested against measurement.", "The remaining notes are on the crystal's structure and ground state.", "r²SCAN puts grey tin, the reference for Sn, about 0.1 eV per atom too far below white tin, the metal (against the real difference in Mehl et al., arXiv:2010.07168). So a metal's formation energy can be about 0.1 eV too high for each Sn atom, as our fit to measured intermetallics also finds, with a wide scatter. That changes its energy above the hull only where elemental Sn is a competing phase."], "structure": {"cell": {"a": 4.866, "c": 10.658}, "sites": [["Sr", "2g", 0, 0.5, 0.2311], ["Cu", "1a", 0, 0, 0], ["Ga", "1b", 0.5, 0.5, 0], ["Ga", "2g", 0, 0.5, 0.6305], ["Sn", "1c", 0.5, 0.5, 0.5], ["Sn", "1d", 0, 0, 0.5], ["Sn", "2g", 0, 0.5, 0.8796]], "relaxed_in": "r²SCAN", "starting_structure": "a calculated one from the Alexandria database"}, "values": {"unscreened_plasma_energy_of_free_electrons_eV": 5.12, "least_unscreened_plasma_energy_over_polarisations_eV": 1.71, "polarisation_of_plasmon_and_onset": "across c", "lowest_plasmon_eV": 12.4, "interband_onset_eV": null, "reflectance_percent": {"450 nm": 58, "550 nm": 61, "633 nm": 61, "650 nm": 60}, "permittivity_at_633_nm": {"ε1": 0.96, "ε2": 30}, "dip_in_reflectance": {"wavelength_nm": 730, "reflectance_percent": 56}, "interband_ε2": {"0.5 eV": 39, "0.75 eV": 23, "1 eV": 20, "1.25 eV": 15, "1.5 eV": 20, "2 eV": 29, "3 eV": 18, "5 eV": 5.5}, "colour_CIELAB": {"L*": 82, "a*": 1, "b*": 2, "C*": 2}, "sunlight_absorbed_by_an_opaque_piece_percent": 38, "daylight_through_a_10_nm_film_percent": 18, "width_of_hyperbolic_range_eV": 0.3, "absorption_of_a_small_sphere_in_water_um2_per_um3": {"400 to 700 nm": 12, "700 to 1350 nm": 4.4}, "mean_interband_ε2_from_800_to_2500_nm": 21}, "ground_state": {"method": "r²SCAN", "program": "dft", "energy_above_hull_meV_per_atom": 98, "magnetic_order": "none"}, "notes_on_the_results": {"notes": ["The free electrons' plasma energy is 5.12 eV (6.2 across c and 1.7 along c). The plasmon is given for light polarised across c, where the crystal conducts best. With the transitions between bands, the lowest plasmon lies at 12.40 eV, where that polarisation's ε₁ rises through zero and ε₂, with the free electrons' part, is 0.26.", "Up to 8 eV, the mean ε₂ of the transitions between bands has a local peak of 30 at 2.0 eV. For light polarised across c, the ε₂ of the transitions between bands is already over 1 at 0.3 eV, the lowest energy that is looked at, so no onset is given. A clear window, in which it stays under 1 just above the plasmon, is looked for only where the plasmon lies under 5 eV.", "At 633 nm, by axis, ε is −5.9 + 27i across c and 15 + 38i along c. Depending on the polarisation, it reflects 62% across c and 60% along c, a contrast of 3 points by the unrounded values.", "The absorption of a small sphere of it in water has no strong, clear peak between 0.5 and 5 eV, but rises to 86 μm² per μm³ by 5 eV. The sphere's plasmon needs ε₁ near −3.5 and a small ε₂.", "From 0.89 eV to 1.19 eV the crystal is hyperbolic: ε₁ is negative for one polarisation and positive for another, and in both larger in size than ε₂. The loss matters least at 1.04 eV, where ε is −32 + 26i across c and 16 + 9.7i along c. Its lower end is set by the positive ε₁, and just beyond it ε is 13 + 13i along c. Its upper end is set by the negative ε₁, and just beyond it ε is −19 + 19i across c."]}, "run_times": {"this_property": ["r²SCAN single point with independent-particle optics (10 atoms, 256 k-points, 128-point k-mesh for the optics, 149 bands, k·p interpolation between the k-points): 3.1 min on 4 vCPUs (Intel Xeon)."]}}